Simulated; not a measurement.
{"formula": "Rh3PdIn4", "space_group": "R-3m", "property": "surface energy and work function", "of": {"face": "(1 0 -1 1)", "termination": "half a plane of Pd, with In at 0.49 Å beneath it as cut"}, "method": {"name": "r²SCAN on a slab", "program": "dft", "known_error": "In our r²SCAN tests, work functions were 0.2 eV too low on average and up to 0.7 (37 faces of 16 crystals), and five elements' mean surface energies within 21% of measurement; compounds' are untested."}, "notes": ["The surface stress is rough: in our test on one face of a metal, it went from 0.8 to 1.9 N/m with the mesh and the thickness.", "The cut leaves half of one plane on each side, and a face that ends in a whole plane can have very different values.", "The cut breaks 23.2 Rh–In (2.78 to 2.80 Å), 14.5 In–In (3.19 to 3.25 Å), 11.6 Pd–In (2.80 to 2.81 Å), 8.7 Rh–Pd (3.22 Å) and 5.8 Rh–Rh (3.22 Å) bonds per nm², for the two new faces together.", "The slab is bare and stoichiometric. A learned potential (PET-OMat) chose its cut and starting positions, from which r²SCAN relaxed it. A reconstruction may have been missed, and no other thickness was tried."], "values": {"surface_energy_J_per_m2": 1.34, "work_function_eV": 4.23, "tensile_surface_stress_averaged_over_directions_N_per_m": 1.5, "outer_atoms_move_out_from_slab_middle_A": {"Pd": -0.35}}, "structure": {"cell": {"a": 4.552, "c": 22.332}, "sites": [["Rh", "3a", 0, 0, 0], ["Rh", "6c", 0, 0, 0.25], ["Pd", "3b", 0, 0, 0.5], ["In", "6c", 0, 0, 0.1239], ["In", "6c", 0, 0, 0.374]], "relaxed_in": "r²SCAN", "starting_structure": "a calculated one from the Alexandria database", "slab": {"atoms": 48, "thickness_A": 11.6, "surface_cell": {"a": 7.89, "b": 9.1, "gamma": 73.2}}}, "ground_state": {"method": "r²SCAN", "program": "dft", "energy_above_hull_meV_per_atom": 24, "magnetic_order": "none"}, "notes_on_the_results": {"notes": ["Another cut of this face gives 1.38 J/m², as the mean of its two sides."]}, "run_times": {"this_property": ["The learned potential PET-OMat, first guess at the structure, which DFT may not use (8 atoms): 8 s on 4 vCPUs (Intel Xeon).", "The learned potential PET-OMat, screening and relaxations of candidate slabs, 3 runs (at most 112 atoms): from 26 s (1 face) to 1.8 min (15 faces) on 16 vCPUs, summing to 3.0 min.", "r²SCAN relaxation in a fixed cell, 5 runs (cell with vacuum): from 9 s (16 atoms, 64 k-points, 4 steps) to 51 s (32 atoms, 40 k-points, 5 steps) on 16 vCPUs, summing to 2.8 min.", "r²SCAN single point, 6 runs: from 34 s (16 atoms, 714 k-points) to 2.2 min (48 atoms, 42 k-points, cell with vacuum) on 16 vCPUs, summing to 6.2 min.", "r²SCAN single point, 4 runs: from 24 s (16 atoms, 144 k-points, cell with vacuum) to 60 s (8 atoms, 1,421 k-points) on 4 vCPUs (AMD EPYC), summing to 2.9 min.", "Together these used 3.4 vCPU-hours.", "These runs were for 5 cuts of its faces together."]}}